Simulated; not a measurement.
{"formula": "NpPt", "space_group": "Cmcm", "property": "altermagnetism and spin splitting", "method": {"name": "r²SCAN", "program": "dft", "known_error": "Its classing of a given order agreed with a second analysis for all 137 antiferromagnets in our tests, so it is as sure as the calculated order and structure."}, "notes": ["These values belong to the calculated collinear order, which may well not be the real one, and another order would have others.", "In the calculated order, spins are opposed in half of the Np–Np pairs at 3.69 Å and in half at 3.84 Å. The real crystal's pattern can be another.", "The values leave out spin–orbit coupling.", "The remaining notes are on the crystal's structure and ground state.", "A partly filled 5f shell has several states in r²SCAN, and a calculation can end in one that is up to 0.1 eV per atom above the lowest, with another gap and another ranking of the magnetic orders. In our tests, r²SCAN's volumes for metals with moments on uranium, plutonium or americium ran from 6% too small to 15% too large.", "The moments on neptunium are the spins alone, without the orbital moment, which opposes the spin and is usually as large or larger. The real moments on neptunium, and their order, may be quite different, and in many such metals they vanish.", "DFT can miss strong correlation in the 5f bands of neptunium, so the real states at the Fermi level may be quite different.", "r²SCAN can give a metal moments that are too large, or that the real one lacks, and can choose the wrong order."], "caution": "The crystal's structure or ground state is in some doubt; see the notes after the results.", "structure": {"cell": {"a": 3.874, "b": 10.844, "c": 4.434}, "sites": [["Np", "4c", 0, 0.136, 0.25], ["Pt", "4c", 0, 0.4066, 0.25]], "relaxed_in": "r²SCAN", "starting_structure": "a calculated one from the Materials Project"}, "values": {"is_altermagnet": false, "largest_spin_moment_within_a_sphere_μB": 3.62}, "ground_state": {"method": "r²SCAN", "program": "dft", "energy_above_hull_meV_per_atom": 0, "magnetic_order": "antiferromagnetic"}, "notes_on_the_results": {"notes": ["It isn't an altermagnet, since a translation takes one spin's atoms to the other's, which makes the two spins' bands the same at every k-point. None of the orders that were searched is one.", "The remaining notes are on the crystal's structure and ground state.", "In its magnetic order, a distortion strains the crystal by up to 0.2% and shifts atoms by up to 0.03 Å, which is averaged out in the structure that is given.", "Spin–orbit coupling takes the ground state's density of states at the Fermi level from 0.71 to 0.87 per eV per atom. So large a change may come from a sharp peak, and is then unreliable."]}}